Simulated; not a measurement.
{"formula": "KLaHgBr6", "space_group": "P-31c", "property": "relaxed structure and formation energy", "method": {"name": "r²SCAN+rVV10", "program": "dft"}, "notes": ["A learned potential took the relaxation's first steps, and DFT finished it. No distortion of lower symmetry was looked for, except any that an order of spins or orbitals brings, so the crystal may be unstable against one.", "The values with spin–orbit coupling rest on a further run, with no atom moved. All the others leave it out.", "The hull is built from a list of measured and predicted phases of these elements, in the same method. Most of those were relaxed by a learned potential and then loosely by DFT, which in a few left the potential's cell as it was.", "Our list of phases has no other structure of this formula, so none was compared.", "The gap of a halide in r²SCAN+rVV10 is typically 25 to 35% too narrow, by our tests."], "structure": {"cell": {"a": 7.378, "c": 13.822}, "sites": [["K", "2b", 0, 0, 0], ["La", "2c", "1/3", "2/3", 0.25], ["Hg", "2d", "2/3", "1/3", 0.25], ["Br", "12i", 0.0131, 0.3718, 0.6289]], "relaxed_in": "r²SCAN+rVV10", "before_relaxation": {"source": "a calculated one from the Alexandria database", "space_group": "P-31c", "cell": {"a": 7.48, "c": 14.649}, "sites": [["K", "2b", 0, 0, 0], ["La", "2c", "1/3", "2/3", 0.25], ["Hg", "2d", "2/3", "1/3", 0.25], ["Br", "12i", 0.0093, 0.3708, 0.6348]]}}, "values": {"formation_energy_eV_per_atom": -1.575, "energy_above_hull_meV_per_atom": 85, "cohesive_energy_eV_per_atom": 3.22, "band_gap_eV": 2.82, "gap_is_direct": true, "least_direct_gap_eV": 2.82, "density_g_per_cm3": 4.37, "volume_Å3_per_atom": 36.2, "magnetic_order": "none", "formation_energy_with_spin_orbit_eV_per_atom": -1.569, "band_gap_with_spin_orbit_eV": 2.74, "least_direct_gap_with_spin_orbit_eV": 2.74, "dimensions_of_bonding": 3, "is_polar": false, "nearest_neighbours_Å": {"Hg–Br": 2.82, "La–Br": 2.95, "K–Br": 3.23}, "neighbours": {"K": "6 Br at 3.23 Å [KBr₆ octahedron]", "La": "6 Br at 2.95 Å [LaBr₆ octahedron, angles 83 to 96°]", "Hg": "6 Br at 2.82 Å [HgBr₆ octahedron, angles 87 to 96°]", "Br": "1 Hg at 2.82 Å, 1 La at 2.95 Å and 1 K at 3.23 Å"}, "lowest_mixture_of_other_formulas": [{"formula": "K2LaBr5", "space_group": "Pnma", "share_of_atoms": 0.444, "formation_energy_eV_per_atom": -2.177, "structure_is_from": "the Materials Project"}, {"formula": "HgBr2", "space_group": "Cmc2_1", "share_of_atoms": 0.333, "formation_energy_eV_per_atom": -0.542, "structure_is_from": "the Materials Project"}, {"formula": "LaBr3", "space_group": "P6_3/m", "share_of_atoms": 0.222, "formation_energy_eV_per_atom": -2.301, "structure_is_from": "the Materials Project"}], "energy_above_that_mixture_meV_per_atom": 85}, "notes_on_the_results": {"notes": ["Through its 6 Br, La shares edges with 3 Hg. Through its 6 Br, Hg shares edges with 3 La. That count leaves out K.", "The formation energy is relative to bcc K, double hcp La, solid Hg and solid Br₂.", "No moments survive from a start with parallel spins.", "The band gap is direct, at Γ. The valence bands are as high at A, to within 0.01 eV."], "on_the_method": {"known_error": "On compounds with a large volume per atom in our tests, it missed measured formation enthalpies by 0.06 eV per atom and volumes by 1.7% on average. Its competing phases and elements may have used any of our builds. Put on one zero, their energies agreed within 0.13 meV per atom in nine of ten, but about one magnetic run in fifty ended in another state."}}, "run_times": {"relaxation_and_ground_state": ["The learned potential PET-MAD, first guess at the structure, which DFT may not use (18 atoms): 17 s on 4 vCPUs (AMD EPYC).", "r²SCAN+rVV10 single point, 2 runs (18 atoms): 13 s (12 k-points) and 42 s (18 k-points, spin-polarised) on 4 vCPUs (Intel Xeon).", "r²SCAN+rVV10 relaxation, 2 runs (18 atoms): 7 s (75 k-points, 2 steps) and 18 s (18 k-points, 7 steps) on 16 vCPUs.", "r²SCAN+rVV10 single point with band energies, 2 runs (18 atoms, 18 k-points): 14 s (bands at 15 k-points) and 37 s (bands at 29 k-points) on 16 vCPUs (Intel Xeon).", "r²SCAN+rVV10+SOC single point with band energies (18 atoms, 12 k-points, bands at 11 k-points): 25 s on 16 vCPUs (Intel Xeon).", "Together these used 32 vCPU-minutes."]}}